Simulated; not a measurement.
{"formula": "Nb2MnFe5B2", "space_group": "P4/mbm", "property": "Bader charges", "method": {"name": "r²SCAN, with Bader's analysis of the density", "program": "our DFT code", "known_error": "In our tests on over 100 crystals, our DFT code's and VASP's mean charges of an element differed by 0.01 e in the median, and by about 0.3 e at most, in perchlorates, where our DFT code's match a calculation with all the electrons."}, "notes": ["Sites are numbered by element in the order of the structure's list, and are given only where an element's atoms differ by 0.05 e or more.", "A Bader charge is not an oxidation state: in a salt it's usually smaller, and in an alloy it also counts how the atoms share the space.", "Our own script averages the atoms' charges, and gives any maximum of the density on a bond between two like atoms of a non-metal or metalloid to those atoms.", "Electrons between the atoms, as in an electride, count as an atom's unless the density has a maximum there.", "The remaining notes are on the crystal's structure and ground state.", "r²SCAN puts the magnetic metals Cr, Fe and Co too low in energy beside many of their compounds, so one that has been made can seem unstable, most of all where that element is among its competing phases.", "r²SCAN can give a metal moments that are too large, or that the real one lacks, and can choose the wrong order."], "caution": "The crystal's structure or ground state is in some doubt; see the notes after the results.", "structure": {"cell": {"a": 8.539, "c": 3.034}, "sites": [["Nb", "4g", 0.1762, 0.6762, 0], ["Mn", "2a", 0, 0, 0], ["Fe", "2c", 0, 0.5, 0.5], ["Fe", "8j", 0.0671, 0.2181, 0.5], ["B", "4g", 0.3793, 0.8793, 0]], "relaxed_in": "r²SCAN", "starting_structure": "a calculated one from the Alexandria database"}, "values": {"mean_charges_e": {"Nb": 1.2, "Mn": 0.23, "Fe": -0.2, "B": -0.83}, "charges_of_unlike_sites_e": {"Fe1": -0.13, "Fe2": -0.21}, "mean_basin_volumes_Å3": {"Nb": 12.7, "Mn": 11.5, "Fe": 11.3, "B": 8.5}}, "ground_state": {"method": "r²SCAN", "program": "our DFT code", "energy_above_hull_meV_per_atom": 179, "magnetic_order": "antiferromagnetic"}, "notes_on_the_results": {"notes": ["The remaining notes are on the crystal's structure and ground state.", "In its magnetic order, a distortion shifts atoms by up to 0.01 Å, which is averaged out in the structure that is given."]}, "run_times": {"this_property": ["Our DFT code, r²SCAN single point with Bader charges (20 atoms, 400 k-points, spin-polarised): 1.8 min on 16 vCPUs (AMD EPYC)."]}}